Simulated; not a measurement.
{"formula": "TaSe2", "space_group": "R3m", "property": "a calculation that gave no result", "of": {"calculation": "a search for hops corrected by DFT", "settings": {"ion": "Se", "by": "interstitial", "charge": 0, "directions": 3}}, "method": {"name": "a search for hops corrected by DFT, for the crystal as relaxed in r²SCAN+rVV10", "program": "UPET 0.3.1, and the DFT code"}, "notes": ["The remaining notes are on the crystal's structure and ground state.", "The magnetic orders were compared without spin–orbit coupling, which is strong on Ta, and can change which is lowest.", "r²SCAN+rVV10 can choose the wrong magnetic order, or give one to a crystal that really has none."], "caution": "The crystal's structure or ground state is in some doubt; see the notes after the results.", "structure": {"cell": {"a": 3.451, "c": 19.483}, "sites": [["Ta", "3a", 0, 0, 0], ["Se", "3a", 0, 0, 0.2479], ["Se", "3a", 0, 0, 0.419]], "relaxed_in": "r²SCAN+rVV10", "starting_structure": "a calculated one from the Materials Project"}, "ground_state": {"method": "r²SCAN+rVV10", "program": "dft", "energy_above_hull_meV_per_atom": 0, "magnetic_order": "antiferromagnetic"}, "notes_on_the_results": {"notes": ["No barrier is given for interstitial Se in a neutral cell in all three directions, since DFT didn't settle the saddle in 10 steps from the learned potential's structure. The search ran in the learned potential PET-OMat, in a supercell of 48 atoms that repeats every 9.7 Å, with the crystal's lattice held. The supercell is neutral, but its interstitial may pass charge to the crystal's bands, and a real one may be charged. As the potential relaxes it in this supercell, without DFT, the interstitial can rest in several forms. Form A is at (0.00, 0.00, 0.86), with 1 Ta at 2.67 Å and 3 Se at 2.54 Å. Form B, which is 0.14 eV higher, is a pair of Se atoms 2.32 Å apart that share one Se2 site. Form C, which is 0.50 eV higher, is at (0.01, 0.50, 0.17), with 3 Ta at 3.46 to 4.04 Å, 3 Se at 2.38 to 2.53 Å and 4 more Se at 3.18 to 3.31 Å. Form D, which is 0.53 eV higher, is at (0.21, 0.60, 0.83), with 1 Ta at 3.31 Å, 2 Se at 2.33 to 2.51 Å and 2 more Se at 2.80 to 2.84 Å. In r²SCAN+rVV10, form A is the lowest, and form B is 0.03 eV higher. Energies are counted from the interstitial's lowest form, and the potential's values, in the same supercell, are in brackets. Those values, all of the potential's other figures below and the lengths of the hops come from structures that the potential relaxed and DFT didn't. The interstitial's hop calculated in r²SCAN+rVV10 is one from form A to form B, in which 3 atoms move together, by 3.86, 2.25 and 1.23 Å, with its saddle at 2.57 eV (1.65). DFT's steps broke off before they had settled the saddle at 2.57 eV, so that energy is only the last step's, and is no result. The potential's own energies, on structures that it relaxed and DFT didn't, give 1.65 eV in this supercell. Taken as they stand, DFT's give a path in all three directions at 2.57 eV. That figure comes from a run that broke down, so it is no result. The path also needs 3 other kinds of hop, with lower saddles, which only the potential calculated. As the potential relaxes it, form D has equivalent places 0.7 Å apart, which the search counts as one. No saddle was sought for the step between them, so if the path needs that step, the barrier may be higher. For such a defect a potential can be much farther from DFT than for a simple ion in a salt. In the supercell the potential has 0.49 eV for the saddle that limits its own easiest path, and on the same structures, with no atom moved, a second potential, MACE-MPA-0, has 0.26 eV.", "The remaining notes are on the crystal's structure and ground state.", "In its magnetic order, a distortion shifts atoms by up to 0.01 Å, which is averaged out in the structure that is given.", "Calculated moments can open a gap as narrow as this crystal's in one that is really a metal, as r²SCAN's do in TaSe₂, though a real gap may also be wider."]}, "run_times": {"this_calculation": ["The learned potential PET-OMat, relaxations and nudged elastic bands for an interstitial's hops, then single points of the smaller cell in MACE-MPA-0 (49 atoms, at least 17 paths, minima and saddles relaxed again with 289 atoms): 22 min on 16 vCPUs (Intel Xeon).", "The learned potential PET-OMat, finite-difference Hessian to precondition DFT's steps, 3 runs (49 atoms): 19 to 21 s each on 4 vCPUs (Intel Xeon), summing to 60 s.", "r²SCAN+rVV10 single point, 20 runs (49 atoms, 6 k-points, spin-polarised): 37 to 88 s each on 16 vCPUs (AMD EPYC), summing to 17 min.", "Together these used 10 vCPU-hours."]}}